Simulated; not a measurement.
{"formula": "PuB6", "space_group": "Pm-3m", "property": "surface energy and work function", "of": {"face": "(1 0 0)", "termination": "half a plane of Pu, with B at 0.82 Å beneath it as cut"}, "method": {"name": "r²SCAN on a slab", "program": "dft", "known_error": "In our r²SCAN tests on four faces of Fe and Ni, work functions were 0.25 to 1.0 eV too low, and Fe's mean surface energy matched measurement; other magnets' are untested."}, "notes": ["The slab was started in the crystal's magnetic order, and no other was tried at the face.", "Its f electrons can settle in other orbitals than the crystal's, which isn't checked directly. In our tests that moved a metal's surface energy by about 0.1 J/m², and made an oxide's far too high.", "The surface stress is rough: in our test on one face of a metal, it went from 0.8 to 1.9 N/m with the mesh and the thickness.", "The moments are sizes, for each element's outermost atoms, however deep those lie. Each is within a sphere whose radius is about 0.4 of its atom's shortest bond, so a change in that bond at the face changes the value by that alone.", "The cut leaves half of one plane on each side, and a face that ends in a whole plane can have very different values.", "The cut breaks 71.0 Pu–B (3.02 Å) and 5.9 B–B (1.64 Å) bonds per nm², for the two new faces together.", "The slab is bare and stoichiometric. A learned potential (PET-OMat) chose its cut and starting positions, from which r²SCAN relaxed it. A reconstruction may have been missed, and no other thickness was tried.", "The values leave out spin–orbit coupling.", "The remaining notes are on the crystal's structure and ground state.", "A partly filled 5f shell has several states in r²SCAN, and a calculation can end in one that is up to 0.1 eV per atom above the lowest, with another gap and another ranking of the magnetic orders. In our tests, r²SCAN's volumes for metals with moments on plutonium ran from 6% too small to 10% too large.", "The ground state's moments on plutonium are the spins alone, without the orbital moments that spin–orbit coupling brings. The real moments on plutonium, and their order, may be quite different, and in many such metals they vanish.", "DFT can miss strong correlation in the 5f bands of plutonium, so the real states at the Fermi level may be quite different.", "r²SCAN can give a metal moments that are too large, or that the real one lacks, and can choose the wrong order."], "values": {"surface_energy_J_per_m2": 2.54, "work_function_eV": 3.64, "tensile_surface_stress_averaged_over_directions_N_per_m": 0.7, "outer_atoms_move_out_from_slab_middle_A": {"Pu": -0.42}, "moment_within_spheres_of_topmost_atoms_μB": {"Pu": 4.72}, "their_moment_within_spheres_in_the_crystal_μB": {"Pu": 5.1}}, "structure": {"cell": {"a": 4.113}, "sites": [["Pu", "1a", 0, 0, 0], ["B", "6f", 0.1993, 0.5, 0.5]], "relaxed_in": "r²SCAN", "starting_structure": "a measured one from the Crystallography Open Database", "slab": {"atoms": 56, "thickness_A": 16.5, "surface_cell": {"a": 4.11, "b": 8.22, "gamma": 90.0}}}, "ground_state": {"method": "r²SCAN", "program": "dft", "energy_above_hull_meV_per_atom": 0, "magnetic_order": "antiferromagnetic"}, "notes_on_the_results": {"notes": ["Another cut of this face gives 2.75 J/m², as the mean of its two sides.", "The remaining notes are on the crystal's structure and ground state.", "Spin–orbit coupling takes the ground state's density of states at the Fermi level from 0.36 to 0.21 per eV per atom."]}, "run_times": {"this_property": ["The learned potential PET-OMat, first guess at the structure, which DFT may not use (14 atoms): 12 s on 4 vCPUs (AMD EPYC).", "The learned potential PET-OMat, screening and relaxations of candidate slabs, 4 runs: from 62 s (at most 96 atoms, 1 face) to 3.4 min (at most 200 atoms, 2 faces) on 16 vCPUs (AMD EPYC), summing to 8.8 min.", "r²SCAN relaxation in a fixed cell, 3 runs (spin-polarised, cell with vacuum): from 3.7 min (28 atoms, 81 k-points, 7 steps) to 23 min (70 atoms, 28 k-points, 5 steps) on 16 vCPUs (AMD EPYC), summing to 35 min.", "r²SCAN relaxation in a fixed cell (56 atoms, 35 k-points, spin-polarised, cell with vacuum, 5 steps): 37 min on 32 vCPUs (AMD EPYC).", "r²SCAN single point, with its SCF unconverged (70 atoms, 60 k-points, spin-polarised, cell with vacuum): 17 min on 16 vCPUs (AMD EPYC).", "r²SCAN single point (70 atoms, 60 k-points, spin-polarised, cell with vacuum): 32 min on 32 vCPUs (Intel Xeon).", "r²SCAN single point, 7 runs (spin-polarised): from 19 s (14 atoms, 1,568 k-points) to 12 min (56 atoms, 70 k-points, cell with vacuum) on 16 vCPUs (AMD EPYC), summing to 22 min.", "r²SCAN relaxation in a fixed cell, with its SCF unconverged (56 atoms, 35 k-points, spin-polarised, cell with vacuum): 12 min on 16 vCPUs (AMD EPYC).", "Together these used 62 vCPU-hours.", "These runs were for 4 cuts of its faces together."]}}